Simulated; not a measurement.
{"formula": "NiIrGe2", "space_group": "Pmc2_1", "property": "plasma frequency and Fermi velocity", "method": {"name": "r²SCAN", "program": "The DFT code and BoltzTraP2 26.3.1", "known_error": "In our tests on 28 metals, its plasma frequencies missed the measured ones by 13% in the median and were mostly too high, most of all in the magnets Fe and FeSn, at 1.7 and 2.6 times the measured."}, "notes": ["BoltzTraP2 interpolated the bands from 744 irreducible k-points. The sums over the Fermi surface are at 300 K, without spin–orbit coupling. The plasma frequency is Drude's, unscreened. All electrons are taken to have one mean free path λ, which isn't calculated. Correlations that make electrons heavier are left out."], "caution": "The crystal's structure or ground state is in some doubt; see the notes after the results.", "structure": {"cell": {"a": 3.524, "b": 6.025, "c": 5.456}, "sites": [["Ni", "2a", 0, 0.0524, 0], ["Ir", "2b", 0.5, 0.4447, 0.0047], ["Ge", "2a", 0, 0.3217, 0.314], ["Ge", "2b", 0.5, 0.1581, 0.6904]], "relaxed_in": "r²SCAN", "starting_structure": "a calculated one from the Open Quantum Materials Database"}, "values": {"plasma_frequency_eV": 3.52, "rms_fermi_velocity_1e5_m_per_s": 4.87, "resistivity_times_mean_free_path_1e-16_ohm_m2": 20.8, "lowest_plasma_frequency_eV": 2.75, "highest_plasma_frequency_eV": 4.41, "resistivity_times_mean_free_path_along_best_axis_1e-16_ohm_m2": 14.2, "resistivity_times_mean_free_path_along_worst_axis_1e-16_ohm_m2": 30.6}, "ground_state": {"method": "r²SCAN", "program": "dft", "energy_above_hull_meV_per_atom": 27, "magnetic_order": "none"}, "notes_on_the_results": {"notes": ["The plasma frequency is 4.41 eV along a, 3.19 along c and 2.75 along b, with a root mean square of 3.52. On their own k-mesh, these sums have 0.29 states per eV and atom at the Fermi level.", "The resistivity times λ is 14.2 × 10⁻¹⁶ Ω m² along a, 24.3 along c and 30.6 along b, with a harmonic mean of 20.8.", "The remaining notes are on the crystal's structure and ground state.", "The crystal lies 27 meV per atom above another structure of this formula, one from OQMD in space group Pmn2_1."]}, "run_times": {"this_property": ["r²SCAN single point with band energies (8 atoms, 400 k-points, bands at 120 k-points): 44 s on 4 vCPUs (Intel Xeon).", "r²SCAN single point with band energies, 4 runs (8 atoms, 400 k-points): from 10 s (bands at 320 k-points) to 37 s (bands at 744 k-points) on 16 vCPUs, summing to 1.9 min.", "BoltzTraP2, band interpolation and Boltzmann transport, 3 runs (8 atoms, 5 bands): from 4 s (295 irreducible k-points) to 8 s (744 irreducible k-points) on 4 vCPUs (AMD EPYC), summing to 18 s.", "Together these used 34 vCPU-minutes."]}}